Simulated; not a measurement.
{"formula": "Ag5Pd2F12", "space_group": "P-1", "property": "Bader charges", "method": {"name": "r²SCAN, with Bader's analysis of the density", "program": "our DFT code", "known_error": "In our tests on over 100 crystals, our DFT code's and VASP's mean charges of an element differed by 0.01 e in the median, and by about 0.3 e at most, in perchlorates, where our DFT code's match a calculation with all the electrons."}, "notes": ["Sites are numbered by element in the order of the structure's list, and are given only where an element's atoms differ by 0.05 e or more.", "A Bader charge is not an oxidation state: in a salt it's usually smaller, and in an alloy it also counts how the atoms share the space.", "Our own script averages the atoms' charges, and gives any maximum of the density on a bond between two like atoms of a non-metal or metalloid to those atoms.", "The remaining notes are on the crystal's structure and ground state.", "r²SCAN can choose the wrong magnetic order, or give one to a crystal that really has none."], "caution": "The crystal's structure or ground state is in some doubt; see the notes after the results.", "structure": {"cell": {"a": 6.393, "b": 6.991, "c": 7.39, "alpha": 74.31, "beta": 89.75, "gamma": 62.83}, "sites": [["Ag", "1a", 0, 0, 0], ["Ag", "2i", 0.2937, 0.4144, 0.1059], ["Ag", "2i", 0.3015, 0.3963, 0.7103], ["Pd", "2i", 0.2527, 0.0004, 0.4971], ["F", "2i", 0.0153, 0.0084, 0.6749], ["F", "2i", 0.0956, 0.3285, 0.4039], ["F", "2i", 0.0987, 0.2637, 0.9472], ["F", "2i", 0.3626, 0.7359, 0.0545], ["F", "2i", 0.4237, 0.6726, 0.5909], ["F", "2i", 0.4873, 0.9935, 0.313]], "relaxed_in": "r²SCAN", "starting_structure": "a calculated one from the Alexandria database"}, "values": {"mean_charges_e": {"Ag": 0.93, "Pd": 1.55, "F": -0.64}, "charges_of_unlike_sites_e": {"Ag1": 1.22, "Ag2": 0.84, "Ag3": 0.87, "F1": -0.61, "F2": -0.63, "F3": -0.69, "F4": -0.69, "F5": -0.63, "F6": -0.62}, "mean_basin_volumes_Å3": {"Ag": 18.1, "Pd": 12.6, "F": 13.6}}, "ground_state": {"method": "r²SCAN", "program": "our DFT code", "energy_above_hull_meV_per_atom": 53, "magnetic_order": "antiferromagnetic"}, "notes_on_the_results": {"notes": ["The remaining notes are on the crystal's structure and ground state.", "The crystal's relaxation began in space group C2/m with 19 atoms in the primitive cell, and didn't keep that symmetry.", "Without a U, the gap in r²SCAN of a compound with moments on an open d shell can be several times too narrow."]}, "run_times": {"this_property": ["Our DFT code, r²SCAN single point with Bader charges (38 atoms, 90 k-points, spin-polarised): 1.7 min on 16 vCPUs (AMD EPYC)."]}}